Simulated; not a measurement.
{"formula": "K2EuGeSe5", "space_group": "P2_1/c", "property": "the gap and the moments in a hybrid functional", "method": {"name": "a hybrid functional, starting from the crystal as relaxed in r²SCAN+rVV10", "program": "our DFT code", "settings": {"hybrid": "B3LYP"}, "run_in": "B3LYP", "as_run": ["Our DFT code calculated the crystal as relaxed in r²SCAN+rVV10, with no atom moved and in its magnetic order, in B3LYP, which has 20% exact exchange at every range, with parameters fitted to molecules."], "in_general": "Bands and any moments are made self-consistent in the hybrid from the ground state's magnetic order, with atoms held and without spin–orbit coupling. The less a crystal screens, the more exact exchange it needs. In our tests against 125 nonmagnetic solids' measured gaps, HSE06 was mostly nearer where PBE0 gave under 5 eV, which averaged 0.5 too wide. PBE0 was nearer above. Beyond 6.5 eV both fell short. Our DFT code gives the levels and the moments, and our own scripts find the band edges among them.", "caveats": ["With divalent europium a hybrid's gap can depend on the code. In HSE06, on the same structures of 18 such crystals, VASP's gap was 6 to about 75% narrower than that of our DFT code, with a median of 13%. The difference was mostly about 0.2 eV, so it matters most in narrow gaps. Our DFT code is probably nearer to HSE06's own result, since its all-electron and PAW gaps agreed within 3% in three such crystals, though no independent code has confirmed that."]}, "notes": ["Our DFT code calculated the crystal as relaxed in r²SCAN+rVV10, with no atom moved and in its magnetic order, in B3LYP, which has 20% exact exchange at every range, with parameters fitted to molecules."], "structure": {"cell": {"a": 11.747, "b": 9.885, "c": 8.801, "beta": 90.51}, "sites": [["K", "4e", 0.0417, 0.2042, 0.0223], ["K", "4e", 0.1985, 0.5496, 0.8705], ["Eu", "4e", 0.4844, 0.2283, 0.1029], ["Ge", "4e", 0.2525, 0.0175, 0.7985], ["Se", "4e", 0.0687, 0.5123, 0.1979], ["Se", "4e", 0.2531, 0.6425, 0.5037], ["Se", "4e", 0.2894, 0.2425, 0.8662], ["Se", "4e", 0.4066, 0.537, 0.1355], ["Se", "4e", 0.4181, 0.5649, 0.67]], "relaxed_in": "r²SCAN+rVV10", "starting_structure": "a measured one from the Crystallography Open Database"}, "values": {"band_gap_by_B3LYP_in_eV": 1.8}, "notes_on_the_results": {"notes": ["Band gap (B3LYP): 1.80 eV, direct, at a point near k = (0.19, 0, 0.28). Both edges belong to the majority spin. The valence bands are as high at the zone-boundary point k = (0, 0.5, 0), to within 0.01 eV. r²SCAN+rVV10's own gap is 0.28 eV, and direct. Here k is in the reciprocal axes of the conventional cell. With divalent europium this gap depends on the code: VASP's is usually narrower than our DFT code's.", "Moments in B3LYP: Eu 6.89 (6.82 before) μB, with a net moment of 7.00 μB per formula unit."]}, "run_times": {"this_calculation": ["Our DFT code, B3LYP single point (36 atoms, 4 k-points, spin-polarised): 53 s on 32 vCPUs (AMD EPYC).", "Our DFT code, B3LYP single point with band energies, 3 runs (36 atoms, 4 k-points, spin-polarised): from 4.5 min (bands at 7 k-points) to 8.3 min (bands at 10 k-points) on 32 vCPUs, summing to 19 min.", "Together these used 11 vCPU-hours."]}}